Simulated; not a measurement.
{"material": "amorphous Sb₅₄Se₄₆", "family": "selector and phase-change alloys", "design": {"base": "Sb", "second": "Se", "second_percent": 46, "third": null, "third_percent": 0, "fourth": null, "fourth_percent": 0}, "nominal_atomic_percent": {"Sb": 54.0, "Se": 46.0}, "method": "One cell of this glass, which learned potentials quenched from the melt and DFT then relaxed. One cell's values scatter about the glass's. The melts were cooled under a load, which was chosen to bring six trial glasses near their measured densities. So fast a quench leaves more disorder than a real glass has, and the composition may really crystallise or unmix. VASP then calculated the cells in r²SCAN+rVV10 at one k-point, without spin. A cell counts as relaxed if no force is over 0.15 eV/Å. A learned potential proposes how the ions follow a strain or a field, and directions in which it slides are pinned. That can leave one cell's modulus a fifth too high. The moduli are Voigt's averages, an upper bound. Neighbours are counted within 0.4 Å of the sum of their covalent radii but not across four-membered rings, and their means are over the atoms. The mean bond length averages each kind of bond's median. The formation energy is from the elements' crystals and molecules, whose runs had their own cutoff and k-meshes, with no correction. The electrons' responses are plain r²SCAN's. The spectrum is of independent electrons on a finer mesh, with the empty bands raised by HSE06's shift. Tauc's line is fitted where α is 100,000 to 400,000 per cm. The index is at 1550 nm, from that spectrum alone. The index leaves out the defects' absorption, below the Tauc gap or under 0.25 eV in r²SCAN. A nearly gapless cell's index can be a fifth from the others'.", "check_against_measurements": {"summary": "Against measurements on chalcogenide films and glasses, this method's mean error, and its root-mean-square error in a change, were: density 3% low and 4% (32 cases, and 1 with no value); Young's modulus 14% low and 20% (32 cases); index 7% high and 11% (18 cases); dielectric constant κ 4% high and 24% (8 cases, and 2 with no value); Tauc gap 22% low and 29% (27 cases). Over amorphous materials of all sorts, they were 1% high and 2% for 50 bond lengths, and 1% high and 13% for 53 coordination numbers. Between like materials the Tauc gap did no better than predicting no change. There were too few cases to judge dielectric constant κ. No formation energy or thermal conductivity was compared.", "properties": {"density": {"bar": "met", "least_change_taken_as_resolved": "10%"}, "Young's modulus": {"bar": "missed, with an error in a change of 20%, against a bar of 13% and 44% for predicting no change", "least_change_taken_as_resolved": "22%"}, "refractive index": {"bar": "missed, with an error in a change of 11%, against a bar of 3.5% and 22% for predicting no change", "least_change_taken_as_resolved": "13%"}, "mean bond length": {"bar": "missed, with an error in a change of 2.7% among films, against a bar of 2% and 22% for predicting no change", "least_change_taken_as_resolved": "4%"}, "mean coordination number": {"bar": "missed, with an error in a change of 13% (15% among films), against a bar of 10% and 69% for predicting no change", "least_change_taken_as_resolved": "17%"}}, "failed": {"Tauc gap, between like materials": "an error in a change of 29%, against a bar of 9% and 24% for predicting no change"}}, "atoms_in_the_cell": {"Sb": 54, "Se": 46}, "density_g_per_cm3": 5.615, "youngs_modulus_gpa": 23.51, "mean_coordination": 2.74, "mean_bond_length_angstrom": 2.735, "formation_energy_ev_per_atom": -0.099, "static_dielectric_constant": 36.613, "refractive_index": 4.669, "tauc_gap_ev": 0.582, "bulk_modulus_gpa": 21.188, "shear_modulus_gpa": 8.939, "electronic_dielectric_constant": 17.16, "hse06_gap_between_levels_at_gamma_ev": 0.851, "failures": [], "structure_from_the_learned_potential": {"cubic_cell_side_angstrom": 14.222, "positions_angstrom": {"Sb": [[2.784, 4.392, 1.38], [10.917, 4.654, 4.881], [12.927, 8.826, 13.029], [10.136, 5.822, 0.096], [12.923, 5.719, 2.966], [2.475, 8.776, 8.881], [9.579, 13.774, 6.506], [7.31, 11.974, 0.894], [4.252, 8.263, 1.073], [11.097, 10.977, 9.494], [6.041, 7.493, 6.132], [8.971, 0.495, 10.253], [8.804, 7.585, 10.604], [13.639, 9.781, 10.431], [6.55, 6.578, 1.231], [12.676, 0.235, 8.491], [9.608, 10.202, 1.224], [6.721, 4.873, 4.133], [5.942, 10.514, 3.034], [4.449, 6.672, 8.49], [10.13, 2.223, 1.964], [1.914, 13.558, 6.767], [13.353, 1.604, 13.945], [13.998, 8.892, 6.977], [11.619, 11.326, 13.616], [9.971, 8.28, 8.038], [10.518, 2.139, 12.205], [10.618, 4.158, 10.188], [13.157, 14.167, 4.102], [2.787, 7.48, 12.864], [1.118, 10.032, 14.168], [9.119, 10.328, 5.119], [12.58, 7.334, 8.964], [6.684, 9.946, 7.562], [1.46, 0.716, 10.722], [0.867, 6.538, 5.656], [3.567, 0.257, 1.789], [3.759, 9.72, 11.242], [6.71, 1.353, 0.778], [3.665, 13.611, 12.026], [7.174, 11.412, 11.225], [0.782, 1.183, 2.161], [8.118, 3.508, 6.337], [13.09, 5.037, 7.082], [14.176, 4.502, 12.444], [3.663, 3.745, 10.692], [4.47, 2.014, 5.376], [3.859, 10.632, 7.23], [12.999, 10.046, 3.125], [0.866, 3.817, 8.688], [6.325, 3.922, 8.548], [6.207, 1.074, 9.167], [5.112, 5.995, 11.817], [2.641, 10.757, 3.623]], "Se": [[11.517, 13.296, 10.645], [9.013, 4.955, 2.916], [11.462, 7.519, 1.7], [11.349, 6.158, 11.851], [0.168, 1.207, 6.029], [8.366, 12.556, 8.456], [0.269, 11.706, 4.681], [7.784, 8.66, 3.548], [1.143, 5.856, 10.479], [5.521, 4.67, 13.995], [11.888, 12.516, 6.784], [8.225, 7.635, 13.759], [3.596, 6.377, 2.854], [13.744, 11.917, 1.004], [12.175, 8.313, 5.115], [8.227, 0.256, 2.487], [1.114, 8.8, 2.697], [11.251, 2.037, 4.442], [8.54, 3.008, 13.728], [11.521, 0.193, 0.931], [5.541, 2.912, 2.664], [0.856, 5.947, 0.39], [0.152, 13.79, 12.675], [10.383, 11.721, 3.285], [3.986, 13.898, 4.288], [9.723, 10.077, 11.61], [7.781, 4.837, 10.475], [10.347, 1.657, 7.916], [13.063, 2.746, 10.275], [6.05, 10.407, 13.369], [0.807, 12.782, 9.001], [2.114, 2.877, 12.689], [1.804, 11.331, 11.859], [12.22, 3.947, 1.163], [1.368, 3.36, 3.438], [3.394, 1.261, 7.766], [4.841, 12.544, 9.993], [8.003, 13.546, 12.468], [6.408, 8.562, 9.895], [8.58, 6.487, 6.701], [6.937, 11.843, 5.107], [2.785, 5.187, 6.97], [5.281, 1.8, 11.576], [3.192, 12.024, 1.173], [6.832, 1.159, 6.05], [3.502, 8.752, 5.427]]}}, "structure_relaxed_by_dft": {"cubic_cell_side_angstrom": 14.452, "positions_angstrom": {"Sb": [[2.956, 4.56, 1.562], [10.836, 4.795, 5.129], [12.888, 8.899, 13.468], [10.249, 5.874, 0.176], [12.844, 5.892, 3.154], [2.549, 8.992, 9.002], [9.871, 14.084, 6.467], [7.348, 12.193, 0.833], [4.407, 8.469, 1.031], [11.721, 11.054, 9.737], [5.803, 7.533, 6.309], [9.047, 0.306, 10.093], [9.006, 7.622, 10.66], [14.068, 9.633, 10.972], [6.769, 6.823, 1.181], [12.907, 0.227, 8.563], [9.642, 10.406, 1.196], [6.718, 4.818, 4.174], [5.994, 10.818, 3.075], [4.316, 6.759, 8.707], [10.443, 2.233, 2.132], [1.807, 13.771, 6.768], [13.152, 1.737, 13.645], [14.255, 8.956, 7.122], [11.647, 11.485, 13.771], [10.24, 8.285, 8.047], [10.417, 1.824, 12.424], [10.93, 4.033, 10.604], [13.492, 0.234, 3.962], [2.966, 7.574, 13.079], [0.873, 10.09, 0.078], [9.11, 10.519, 5.142], [12.803, 7.285, 9.029], [6.795, 9.875, 7.703], [1.565, 0.803, 10.986], [0.859, 6.588, 5.776], [3.275, 0.341, 1.824], [3.658, 9.925, 11.505], [6.998, 1.33, 0.834], [4.059, 14.225, 12.227], [7.093, 11.656, 11.355], [0.695, 1.757, 2.069], [8.094, 3.426, 6.422], [13.268, 5.076, 7.253], [0.179, 4.547, 12.882], [3.787, 3.972, 10.919], [4.479, 1.931, 5.459], [4.032, 10.814, 7.345], [13.071, 10.134, 3.216], [0.841, 3.853, 8.952], [6.53, 4.106, 8.736], [6.353, 1.251, 9.214], [5.319, 6.177, 12.058], [2.375, 11.019, 3.552]], "Se": [[11.879, 13.451, 10.712], [9.101, 4.858, 3.087], [11.37, 7.652, 1.926], [11.54, 6.075, 12.235], [0.265, 1.304, 6.061], [8.686, 12.699, 8.407], [0.165, 11.774, 4.737], [7.719, 8.861, 3.635], [1.222, 5.849, 10.683], [5.718, 4.862, 14.24], [12.159, 12.867, 6.74], [8.427, 7.857, 13.907], [3.749, 6.657, 2.887], [13.77, 12.027, 0.963], [12.408, 8.463, 5.263], [8.484, 0.207, 2.521], [1.036, 8.902, 2.677], [11.608, 2.018, 4.56], [8.772, 3.079, 14.057], [11.941, 0.277, 1.028], [5.69, 2.896, 2.694], [0.856, 5.903, 0.607], [0.289, 14.189, 13.001], [10.544, 11.803, 3.314], [3.921, 14.129, 4.26], [10.061, 10.177, 11.537], [8.17, 4.92, 10.589], [10.501, 1.69, 7.997], [13.394, 2.663, 10.556], [6.064, 10.622, 13.567], [0.83, 13.172, 9.153], [2.359, 2.981, 12.951], [1.467, 11.333, 11.992], [12.352, 4.111, 1.259], [1.726, 3.513, 3.692], [3.508, 1.006, 7.767], [4.924, 12.905, 10.217], [8.078, 13.707, 12.525], [6.567, 8.549, 9.968], [9.118, 6.554, 6.481], [7.051, 12.131, 5.112], [2.727, 5.26, 7.141], [5.539, 1.994, 11.74], [2.863, 12.311, 1.188], [6.909, 1.093, 6.17], [3.747, 8.974, 5.479]]}}, "run_times": ["melt and quench on a learned NEP in LAMMPS, and an anneal on PET-MAD-S 1.6, 6 runs (100 atoms): 1,095 to 1,286 s each on 4 vCPUs (AMD EPYC).", "r²SCAN+rVV10 relaxation in VASP, 6 runs (100 atoms): 330 to 2,841 s each on 16 vCPUs (AMD EPYC, Intel Xeon).", "r²SCAN response to a field in VASP, with no result, 2 runs: 4,171 to 6,886 s each on 16 vCPUs (AMD EPYC, Intel Xeon).", "r²SCAN+rVV10 elastic constants in VASP, 6 runs (100 atoms): 810 to 1,522 s each on 16 vCPUs (AMD EPYC, Intel Xeon).", "HSE06 levels in VASP, 4 runs (100 atoms): 167 to 272 s each on 16 vCPUs (AMD EPYC, Intel Xeon).", "r²SCAN optical spectrum in VASP, 4 runs (100 atoms): 424 to 766 s each on 16 vCPUs (AMD EPYC, Intel Xeon).", "r²SCAN response to a field in VASP, 2 runs (100 atoms): 2,387 to 7,623 s each on 16 vCPUs (AMD EPYC, Intel Xeon).", "r²SCAN+rVV10 force constants in VASP, 2 runs (100 atoms): 392 to 606 s each on 16 vCPUs (AMD EPYC)."]}